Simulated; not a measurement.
{"material": "amorphous Fe₇₃B₁₅Ti₁₂", "nominal_atomic_percent": {"B": 15.0, "Fe": 73.0, "Ti": 12.0}, "how_its_cells_were_made": "The learned potential PET-OMat-S 1.0 cooled 4 melts of about 100 atoms (starting temperature 2600 to 2800 K) at 70 to 77 K/ps, with its pressure corrected to DFT's, to 45% of their starting temperature, and then to 300 K in a few ps. VASP, in r²SCAN at one k-point, with collinear spin from a ferromagnetic start, then relaxed each glass's atoms and volume at 0 K. So fast a quench leaves more disorder than a real glass has, and the composition may really crystallise or unmix.", "cell": "Number 2 of 4. One cell's values scatter about the glass's.", "atoms_in_the_cell": {"B": 16, "Fe": 75, "Ti": 12}, "structure": {"method": "A learned potential's quench, relaxed in r²SCAN by VASP.", "cubic_cell_side_angstrom": 10.554, "positions_angstrom": {"B": [[0.52, 6.71, 6.66], [9.06, 4.4, 4.78], [8.03, 10.41, 2.94], [3.12, 7.9, 5.49], [4.27, 7.65, 10.51], [4.28, 0.18, 5.06], [7.58, 3.02, 1.81], [10.13, 8.13, 3.45], [4.59, 7.82, 6.58], [6.02, 10.43, 5.46], [2.55, 4.62, 0.92], [8.87, 5.76, 8.36], [4.39, 2.9, 6.62], [0.67, 1.44, 5.05], [0.4, 0.03, 1.5], [1.06, 7.15, 3.4]], "Fe": [[0.17, 2.52, 7.0], [7.67, 1.08, 4.47], [9.58, 2.42, 4.54], [5.6, 5.09, 9.56], [3.2, 7.41, 3.47], [7.44, 7.16, 8.79], [1.96, 6.13, 5.18], [6.44, 2.79, 10.51], [4.84, 7.39, 8.54], [2.54, 8.39, 9.36], [1.38, 0.13, 6.39], [5.1, 4.79, 3.41], [8.63, 8.15, 0.07], [5.58, 2.42, 2.43], [8.13, 3.08, 6.3], [3.21, 3.26, 3.0], [3.74, 0.66, 2.98], [10.23, 10.33, 4.02], [2.45, 10.21, 0.78], [0.97, 3.3, 1.77], [0.65, 8.78, 7.65], [5.3, 1.95, 4.87], [4.37, 8.82, 1.75], [10.45, 0.29, 8.44], [4.34, 2.42, 9.09], [9.39, 9.32, 1.99], [6.28, 6.99, 0.51], [7.74, 4.27, 9.07], [4.64, 6.27, 5.27], [4.87, 8.82, 4.8], [6.98, 9.03, 1.78], [6.37, 0.76, 9.11], [7.39, 3.42, 3.82], [6.18, 2.97, 7.78], [1.42, 1.23, 2.95], [0.39, 9.28, 10.31], [2.81, 1.75, 5.11], [9.8, 4.98, 6.66], [9.04, 7.26, 6.75], [3.38, 4.13, 5.25], [1.56, 4.83, 7.34], [3.31, 9.4, 7.01], [8.72, 5.76, 0.08], [10.19, 4.06, 8.93], [6.81, 4.92, 1.59], [7.47, 5.8, 4.56], [9.97, 6.29, 4.47], [8.2, 6.97, 2.43], [6.68, 7.63, 6.11], [0.81, 8.34, 5.25], [2.56, 7.06, 7.34], [10.37, 7.02, 1.61], [8.86, 0.1, 10.54], [4.46, 3.93, 0.7], [5.89, 7.29, 3.18], [4.59, 0.9, 7.09], [7.15, 0.82, 6.81], [4.31, 9.96, 9.36], [1.34, 9.05, 2.56], [1.84, 5.33, 2.79], [8.97, 3.26, 0.36], [9.47, 0.5, 6.25], [5.8, 4.09, 5.6], [7.28, 1.01, 1.44], [3.14, 5.84, 9.65], [5.92, 10.43, 3.33], [0.59, 5.07, 0.35], [2.54, 9.75, 4.47], [4.06, 4.8, 7.58], [6.39, 9.11, 10.02], [4.21, 6.09, 1.57], [2.49, 2.63, 7.31], [2.14, 3.61, 9.54], [5.89, 9.35, 7.48], [5.12, 0.45, 0.8]], "Ti": [[0.43, 1.76, 10.43], [9.45, 1.62, 2.32], [6.72, 5.54, 7.17], [9.41, 4.6, 2.5], [0.26, 6.78, 9.1], [8.08, 8.89, 4.64], [2.1, 7.28, 0.96], [3.1, 2.01, 0.83], [8.58, 1.92, 8.63], [2.27, 0.52, 8.78], [8.49, 9.4, 8.14], [0.97, 3.75, 4.67]]}}, "density": {"method": "The volume that VASP's r²SCAN gave after the learned potential's quench.", "known_error": "Against 31 measured amorphous metals it was 3% high on average, and its root-mean-square error in a change was 9%.", "g_per_cm3": 6.97}}